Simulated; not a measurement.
{"formula": "Hf6CoAl2", "space_group": "P-62m", "property": "orbital make-up of the electronic states", "method": {"name": "r²SCAN, with Löwdin's projections of the states", "program": "our DFT code", "known_error": "In our tests on 61 crystals, our DFT code and VASP agreed within 0.05 eV on a centre and 1 point on a share nine times in ten, but another choice of orbitals often changes a share by 10 to 60% of itself, and typically moves a centre by 0.1 eV, or by 0.3 for an early metal's d and 0.7 for a metal's p."}, "notes": ["Our DFT code projects the states on free atoms' orbitals, made orthogonal by Löwdin's method, and our own script averages over energy, so counts and shares are approximate.", "A shell's centre is the mean energy of the middle 80% of its filled states, over all its element's atoms, and its marks are the means around their 10% and 90% points. Its count includes its share of the bonds, so a formally empty shell has one too.", "Energies are from the Fermi level, and states are counted down to −12 eV, or −17 for Hf 5d and Al 3p. A shell may have gaps between its marks, so its centre is a mean and needn't be a level. Weight in a distant band can pull a mark far out, and the centre too.", "Densities of states are of both spins, and are converged to about 5%, except beside narrow peaks and in dips. Those at the Fermi level are averaged over about 0.1 eV, so beside a steep edge they take in its tail.", "The rest of the states lies in shells that aren't named, such as most elements' outer s, or in no orbital, as between the atoms. Most metals' empty p shells aren't projected on, so their neighbours' counts and shares take in part of that weight.", "These states are calculated without spin–orbit coupling, which would split Hf 5d."], "values": {"filled_shells": {"Hf 5d": {"electrons_per_atom": 3.0, "centre_eV": -1.65, "lower_mark_eV": -4.0, "upper_mark_eV": -0.3}, "Co 3d": {"electrons_per_atom": 7.9, "centre_eV": -2.05, "lower_mark_eV": -3.0, "upper_mark_eV": -0.9}, "Al 3p": {"electrons_per_atom": 2.4, "centre_eV": -2.27, "lower_mark_eV": -5.2, "upper_mark_eV": -0.5}}, "states_at_the_fermi_level_per_eV_per_atom": 1.02, "mean_states_per_eV_per_atom_in_ranges_from_the_fermi_level": {"−1.5 to 0 eV": 1.12, "−0.3 to 0 eV": 1.07, "0 to 0.3 eV": 0.73, "0 to 1.5 eV": 0.61}, "shares_at_the_fermi_level_percent": {"Hf 5d": 72, "Co 3d": 8, "Al 3p": 7, "the rest": 14}, "states_at_the_fermi_level_per_eV_per_atom_of_its_element": {"Hf 5d": 1.11, "Co 3d": 0.7, "Al 3p": 0.3}}, "structure": {"cell": {"a": 7.827, "c": 3.287}, "sites": [["Hf", "3f", 0.3983, 0, 0], ["Hf", "3g", 0.7505, 0, 0.5], ["Co", "1a", 0, 0, 0], ["Al", "2d", "1/3", "2/3", 0.5]], "relaxed_in": "r²SCAN", "starting_structure": "a calculated one from the Materials Project"}, "ground_state": {"method": "r²SCAN", "program": "our DFT code", "energy_above_hull_meV_per_atom": 0, "magnetic_order": "none"}, "notes_on_the_results": {"notes": ["Within 1.5 eV of the Fermi level the density of states, per eV and atom and averaged over about 0.1 eV, is highest (1.44) at −0.50 eV. It stays above half of that from −1.63 to +0.18 eV, which reaches beyond those 1.5 eV. Within 1.5 eV of the Fermi level it is lowest (0.50) at +0.65 eV."]}, "run_times": {"this_property": ["Our DFT code, r²SCAN single point with density of states (9 atoms, 396 k-points, 2,000-point k-mesh for the density of states): 20 s on 16 vCPUs (AMD EPYC)."]}}